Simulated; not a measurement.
{"formula": "ThOSe", "space_group": "P4/nmm", "property": "an insulator's quasiparticle gap, with spin–orbit coupling", "method": {"name": "G₀W₀ with spin–orbit coupling, starting from the crystal as relaxed in r²SCAN", "program": "dft", "run_in": "G₀W₀ with spin–orbit coupling", "as_run": ["G₀W₀ from r²SCAN, by the DFT code, on the structure that r²SCAN relaxed in the DFT code, with the screening's full dependence on frequency and without phonons. Each band edge is then moved as spin–orbit coupling moves it in r²SCAN. G₀W₀'s gap includes the effect of the self-energy's off-diagonal terms."], "by_quantity": ["band gap, least direct gap: G₀W₀ from r²SCAN, plus r²SCAN's shift by spin–orbit coupling"], "in_general": "One step of many-body perturbation theory corrects the band edges, usually r²SCAN's. With elements beyond Ni, each then moves as spin–orbit coupling moves it in r²SCAN. Excitons and phonons are left out. On 23 heavy-atom crystals it missed measured gaps by 0.2 eV on average and 0.9 at worst, mostly too wide. Beyond those, CsF's was 0.8 too narrow. Those tests extrapolated the basis, where this calculation takes the DFT code's correction for it, and their errors needn't hold where compact d or f levels form a band edge. None of these tests had the self-energy's off-diagonal terms. The DFT code calculates the quasiparticle levels, and r²SCAN's with and without the coupling. Our own scripts extrapolate the first in k-points, apply the DFT code's correction for the incomplete basis and the effect of its off-diagonal terms, interpolate them onto the crystal's denser bands, and add the coupling's effect.", "caveats": ["No parameter was fitted to measurement, but r²SCAN is G₀W₀'s usual start here because it came nearest to measured gaps in tests, which may have included this crystal."]}, "caution": "Some of these results are doubtful; see the notes after them.", "structure": {"origin_choice": 2, "cell": {"a": 4.038, "c": 7.071}, "sites": [["Th", "2c", 0.25, 0.25, 0.1876], ["O", "2a", 0.75, 0.25, 0], ["Se", "2c", 0.25, 0.25, 0.6384]], "relaxed_in": "r²SCAN", "starting_structure": "a measured one from the Crystallography Open Database"}, "values": {"band_gap_by_G₀W₀_plus_r²SCAN's_shift_by_spin–orbit_coupling_in_eV": 1.76, "least_direct_gap_by_G₀W₀_plus_r²SCAN's_shift_by_spin–orbit_coupling_in_eV": 1.76, "excess_of_the_least_direct_gap_over_the_band_gap_by_G₀W₀_plus_r²SCAN's_shift_by_spin–orbit_coupling_in_eV": 0}, "notes_on_the_results": {"notes": ["G₀W₀ from r²SCAN, by the DFT code, on the structure that r²SCAN relaxed in the DFT code, with the screening's full dependence on frequency and without phonons. Each band edge is then moved as spin–orbit coupling moves it in r²SCAN. G₀W₀'s gap includes the effect of the self-energy's off-diagonal terms.", "Band gap in G₀W₀, with spin–orbit coupling: 1.76 eV, direct, at Γ. Without the coupling the band gap is 1.97 eV. The steps and the error that follow are of that gap.", "In r²SCAN, G₀W₀'s two edge states lie 1.23 eV apart. With bare exact exchange in place of r²SCAN's exchange and correlation they would lie 8.1 eV apart, so screening and the bands' mixing together take back 6.1 eV. The quasiparticles' weights Z are 0.79 at the top and 0.80 at the bottom.", "Convergence: 144 k-points, with the screening and the empty bands cut off at 100 eV, give an unconverged 1.92 eV between the two states that form the edges once the basis is corrected, but before the bands mix. Extrapolating the mesh, from 72 and 144 points, changes that by 0.00 eV. The DFT code's own correction for the incomplete basis, taken from two further runs on that finer mesh, one without it and one with it and with the program's own choice of bands and screening cutoff, changes it by +0.12 eV. The self-energy's off-diagonal terms, which let the bands mix, are from one more run on that mesh, with more bands, and change the gap by −0.07 eV. The numerical error is about ±0.25 eV, mostly from the basis. That error's share from the basis isn't measured for this crystal, but is taken as 40% of the correction, and at least 0.25 eV. That of the mixing is taken as 2% of the gap.", "r²SCAN can mix the empty f levels of Th with the d levels, which the off-diagonal terms can undo. The weights Z, the gaps between the same states and any remark on the bands' order are for the states before they mix. The compact f levels of Th converge very slowly with the basis in GW, so where they form a band edge, the gap rests on the DFT code's correction for that basis, and may be off by a few tenths of an eV.", "The self-energy's off-diagonal terms, which G₀W₀ usually leaves out, are included here. They change its band gap by −0.07 eV, and that figure may be off by an amount that isn't measured for this crystal. But for Th their effect is less sure, and may be overstated."], "on_the_method": {"caveats": ["r²SCAN can mix the empty f levels of Th with the d levels, which the off-diagonal terms can undo. The weights Z, the gaps between the same states and any remark on the bands' order are for the states before they mix. The compact f levels of Th converge very slowly with the basis in GW, so where they form a band edge, the gap rests on the DFT code's correction for that basis, and may be off by a few tenths of an eV.", "The self-energy's off-diagonal terms, which G₀W₀ usually leaves out, are included here. They change its band gap by −0.07 eV, and that figure may be off by an amount that isn't measured for this crystal. But for Th their effect is less sure, and may be overstated.", "The numerical error is about ±0.25 eV, mostly from the basis. That error's share from the basis isn't measured for this crystal, but is taken as 40% of the correction, and at least 0.25 eV. That of the mixing is taken as 2% of the gap."], "uncertainty_of_the_calculation": {"band gap": "0.25 eV"}}}, "run_times": {"this_calculation": ["G₀W₀@r²SCAN quasiparticle energies with their ground state (6 atoms, 72 k-points, 296 bands, 100 eV screening cutoff): 33 s on 4 vCPUs (Intel Xeon).", "G₀W₀@r²SCAN quasiparticle energies with their ground state (6 atoms, 144 k-points, 296 bands, 100 eV screening cutoff): 33 s on 16 vCPUs (AMD EPYC).", "G₀W₀@r²SCAN quasiparticle energies without the basis correction, with their ground state (6 atoms, 144 k-points, 296 bands, 100 eV screening cutoff): 79 s on 4 vCPUs (Intel Xeon).", "G₀W₀@r²SCAN quasiparticle energies with the basis correction, with their ground state (6 atoms, 144 k-points, 218 bands, 100 eV screening cutoff): 95 s on 4 vCPUs (Intel Xeon).", "G₀W₀@r²SCAN quasiparticle energies with the basis correction and off-diagonal terms, with their ground state (6 atoms, 144 k-points, 269 bands, 100 eV screening cutoff): 89 s on 16 vCPUs (Intel Xeon).", "r²SCAN single point with band energies (6 atoms, 72 k-points, bands at 21 k-points): 5 s on 4 vCPUs (AMD EPYC).", "r²SCAN+SOC single point with band energies (6 atoms, 72 k-points, with a search for the band edges over many further k-points): 6 s on 16 vCPUs (AMD EPYC).", "Together these used 48 vCPU-minutes."]}}